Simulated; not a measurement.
{"material": "amorphous Al₅₅Si₄₅ oxynitride with 30% N", "nominal_atomic_percent": {"Al": 22.0, "N": 18.0, "O": 42.0, "Si": 18.0}, "how_its_cells_were_made": "The learned potential PET-MAD-S 1.6 cooled 6 melts of about 100 atoms (starting temperature 3600 to 4400 K) at 79 to 96 K/ps, with its pressure corrected to DFT's, to 45% of their starting temperature, and then to 300 K in a few ps. VASP, in r²SCAN+rVV10 without spin, then relaxed each glass's atoms and volume at 0 K. Springs kept the hot anions from pairing. So fast a quench leaves more disorder than a real glass has, and the composition may really crystallise or unmix.", "cell": "Number 6 of 6. One cell's values scatter about the glass's.", "atoms_in_the_cell": {"Al": 22, "N": 18, "O": 42, "Si": 18}, "structure": {"method": "A learned potential's quench, last relaxed in r²SCAN+rVV10 by our DFT code.", "cubic_cell_side_angstrom": 10.535, "positions_angstrom": {"Al": [[6.3, 3.21, 10.04], [7.64, 5.12, 3.27], [5.82, 0.86, 5.84], [6.78, 9.16, 9.64], [8.16, 1.83, 4.45], [0.8, 6.71, 5.21], [2.6, 9.51, 1.64], [2.48, 1.9, 1.72], [2.69, 6.78, 10.02], [0.24, 0.48, 5.07], [7.57, 6.59, 6.39], [8.49, 7.26, 10.22], [2.11, 4.59, 1.25], [2.98, 7.29, 7.51], [10.25, 3.5, 3.12], [8.66, 1.82, 7.25], [8.9, 4.23, 0.59], [8.2, 1.46, 1.65], [3.25, 1.61, 5.65], [5.21, 1.62, 2.87], [2.08, 9.19, 9.22], [3.01, 6.47, 3.09]], "N": [[1.96, 0.33, 5.54], [10.23, 7.22, 3.82], [0.08, 3.87, 4.88], [5.52, 4.84, 10.38], [1.64, 3.38, 2.77], [7.06, 2.1, 6.19], [3.94, 0.66, 1.75], [6.98, 0.93, 3.03], [9.4, 1.3, 5.7], [2.84, 3.38, 5.61], [2.08, 5.12, 10.05], [9.61, 3.63, 7.85], [6.82, 6.09, 8.01], [8.14, 4.79, 6.38], [8.59, 8.96, 9.5], [9.35, 0.22, 0.95], [3.16, 9.21, 7.58], [9.37, 1.23, 8.86]], "O": [[3.68, 3.7, 8.2], [1.72, 7.49, 8.72], [10.42, 10.3, 3.58], [7.65, 2.92, 0.72], [1.47, 0.45, 1.67], [10.26, 3.29, 0.07], [2.02, 5.66, 4.35], [3.05, 8.36, 2.92], [9.43, 6.99, 1.13], [4.47, 6.78, 4.07], [6.63, 10.0, 5.24], [2.82, 8.46, 0.22], [8.63, 7.95, 6.0], [1.82, 7.98, 5.87], [5.36, 4.28, 6.12], [6.61, 7.42, 10.24], [5.6, 9.05, 3.03], [6.01, 10.08, 0.37], [4.41, 0.96, 6.99], [8.16, 8.91, 3.41], [1.44, 6.29, 1.94], [2.77, 2.95, 0.37], [7.15, 3.4, 8.56], [3.7, 5.36, 1.87], [5.86, 9.69, 8.22], [1.41, 2.62, 8.74], [3.35, 5.86, 6.69], [4.06, 9.22, 5.17], [8.58, 5.4, 9.77], [3.68, 0.06, 9.57], [7.31, 3.65, 4.23], [5.29, 1.87, 10.07], [0.68, 8.75, 1.74], [9.22, 2.14, 2.96], [0.66, 10.01, 9.61], [4.67, 1.47, 4.55], [6.39, 5.54, 2.21], [0.1, 5.87, 6.56], [5.09, 3.21, 2.14], [9.14, 4.67, 2.32], [7.62, 6.48, 4.41], [4.26, 6.88, 9.03]], "Si": [[4.44, 8.35, 3.86], [2.63, 9.4, 5.95], [4.38, 10.26, 8.1], [5.76, 6.25, 9.38], [0.1, 7.25, 2.16], [2.53, 3.65, 9.38], [1.75, 4.01, 4.48], [8.72, 7.75, 4.39], [0.0, 10.26, 2.0], [9.6, 10.31, 9.78], [4.78, 0.55, 0.24], [8.01, 4.72, 8.23], [6.84, 3.72, 5.83], [10.35, 2.63, 9.09], [3.81, 4.34, 6.68], [6.87, 9.86, 3.65], [9.92, 4.45, 6.35], [5.21, 4.72, 1.52]]}}, "density": {"method": "The volume that VASP's r²SCAN+rVV10 gave after the learned potential's quench.", "known_error": "It was 4% from the measured density (root mean square) in 45 oxide glasses and dense films.", "g_per_cm3": 2.87}, "thermal_conductivity": {"method": "Calculated by the harmonic theory of Allen and Feldman, in r²SCAN+rVV10 without spin, by our plane-wave PAW DFT code. That relaxed the cell's atoms again at its volume, to 0.003 eV/Å, and found its force constants by perturbation theory, at 500 eV and Γ. They were interpolated to 4×4×4 wavevectors, with the long-ranged forces of the Born charges. A mode's diffusivity sums its couplings to the others by the heat flux, and we gave that sum's delta function a Gaussian's standard deviation of 1.6 meV, which is four spacings of the lower half of the modes. The modes have Bose–Einstein statistics, and the structure is frozen at every temperature. Anharmonicity, the long free paths of sound waves, any electrons' heat and a film's interfaces are left out.", "known_error": "It usually reads low, and it failed its check on films. For about 55 bulk oxide glasses at room temperature, it gave a median 0.8 of the measured value, and 0.65 to 1.1 for eight in ten. About a quarter of those were measured as diffusivities, which we multiplied by our own heat capacities. For 19 oxide and nitride films the median was 0.8 too, but that range was 0.5 to 1.6, and it predicted the changes between one laboratory's films no better than assuming none. In–Zn and In–Ga–Zn oxides read 0.45 to 0.75, and no oxide of Hf or Zr could be checked. Other temperatures are nearly unchecked, and the cold values can be much lower still, as Si₃N₄'s was at 100 K.", "cautions": ["Some of these results are doubtful; see the notes after them."], "at_300_k_w_per_m_k": 1.2, "along_x_y_and_z_at_300_k_w_per_m_k": [1.19, 1.2, 1.22], "by_temperature_w_per_m_k": {"100 K": 0.492, "150 K": 0.754, "200 K": 0.95, "250 K": 1.1, "300 K": 1.2, "400 K": 1.35, "500 K": 1.44, "600 K": 1.49}, "notes_on_the_results": {"cautions": ["In this cell, halving or doubling the Gaussian changes the value at 100 K by 11%."]}}, "dielectric_response": {"method": "Perturbation theory in r²SCAN+rVV10 by our DFT code, on a shifted 2×2×2 mesh, with the ions' part from the harmonic modes at Γ. One soft mode can dominate that part in a cell.", "known_error": "These weren't themselves checked against measurements. In 356 oxide cells both constants were a median 2% above those of a method in VASP, whose static constant erred by about 25% against measured oxides. That one was 1.6 to 1.8 times too high for five of nine films with much La or Zr, and only 0.4 to 0.6 of the four highest measured constants, those of Nb₂O₅, SrTa₂O₆, LaLuO₃ and a bismuth borate.", "electronic_dielectric_constant": 3.02, "static_dielectric_constant": 7.35, "mean_born_charges_e": {"Al": 2.71, "N": -2.15, "O": -1.85, "Si": 3.17}}, "run_times": ["r²SCAN+rVV10 relaxation, perturbation theory with a field and Allen–Feldman sums in our DFT code (100 atoms): 350 s on 16 vCPUs (AMD EPYC)."]}